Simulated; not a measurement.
{"formula": "YMo2Fe2", "space_group": "I4/mmm", "property": "orbital make-up of the electronic states", "method": {"name": "r²SCAN, with Löwdin's projections of the states", "program": "our DFT code", "known_error": "In our tests on 61 crystals, our DFT code and VASP agreed within 0.05 eV on a centre and 1 point on a share nine times in ten, but another choice of orbitals often changes a share by 10 to 60% of itself, and typically moves a centre by 0.1 eV, or by 0.3 for an early metal's d and 0.7 for a metal's p."}, "notes": ["Our DFT code projects the states on free atoms' orbitals, made orthogonal by Löwdin's method, and our own script averages over energy, so counts and shares are approximate.", "A shell's centre is the mean energy of the middle 80% of its filled states, over all its element's atoms, and its marks are the means around their 10% and 90% points. Its count includes its share of the bonds, so a formally empty shell has one too.", "Energies are from the Fermi level, and states are counted down to −12 eV, or −17 for Y 4d and Mo 4d. A shell may have gaps between its marks, so its centre is a mean and needn't be a level. Weight in a distant band can pull a mark far out, and the centre too.", "Densities of states are of both spins, and are converged to about 5%, except beside narrow peaks and in dips. Those at the Fermi level are averaged over about 0.1 eV, so beside a steep edge they take in its tail.", "The rest of the states lies in shells that aren't named, such as most elements' outer s, or in no orbital, as between the atoms. Most metals' empty p shells aren't projected on, so their neighbours' counts and shares take in part of that weight.", "The d shell of Y is wide enough to take in part of the neighbours' states, so its weight in the filled states and at the Fermi level can be too high.", "The remaining notes are on the crystal's structure and ground state.", "r²SCAN puts the magnetic metals Cr, Fe and Co too low in energy beside many of their compounds, so one that has been made can seem unstable, most of all where that element is among its competing phases.", "r²SCAN can give a metal moments that are too large, or that the real one lacks, and can choose the wrong order."], "structure": {"cell": {"a": 4.153, "c": 9.798}, "sites": [["Y", "2a", 0, 0, 0], ["Mo", "4d", 0, 0.5, 0.25], ["Fe", "4e", 0, 0, 0.3757]], "relaxed_in": "r²SCAN", "starting_structure": "a calculated one from the Alexandria database"}, "values": {"filled_shells": {"Y 4d": {"electrons_per_atom": 2.1, "centre_eV": -2.27, "lower_mark_eV": -4.2, "upper_mark_eV": -0.4}, "Mo 4d": {"electrons_per_atom": 5.3, "centre_eV": -2.7, "lower_mark_eV": -4.2, "upper_mark_eV": -0.9}, "Fe 3d": {"electrons_per_atom": 6.8, "centre_eV": -2.33, "lower_mark_eV": -3.8, "upper_mark_eV": -0.8}}, "states_at_the_fermi_level_per_eV_per_atom": 0.78, "mean_states_per_eV_per_atom_in_ranges_from_the_fermi_level": {"−1.5 to 0 eV": 0.89, "−0.3 to 0 eV": 0.74, "0 to 0.3 eV": 0.9, "0 to 1.5 eV": 1.11}, "shares_at_the_fermi_level_percent": {"Mo 4d": 39, "Fe 3d": 31, "Y 4d": 13, "the rest": 17}, "states_at_the_fermi_level_per_eV_per_atom_of_its_element": {"Y 4d": 0.52, "Mo 4d": 0.76, "Fe 3d": 0.6}}, "ground_state": {"method": "r²SCAN", "program": "our DFT code", "energy_above_hull_meV_per_atom": 279, "magnetic_order": "antiferromagnetic"}, "notes_on_the_results": {"notes": ["Within 1.5 eV of the Fermi level the density of states, per eV and atom and averaged over about 0.1 eV, is highest (1.72) at +1.35 eV. Within 1.5 eV of the Fermi level it is lowest (0.58) at −0.45 eV."]}, "run_times": {"this_property": ["Our DFT code, r²SCAN single point with density of states (5 atoms, 9×9×9 k-mesh, 17×17×17 k-mesh for the density of states, spin-polarised): 52 s on 16 vCPUs (AMD EPYC)."]}}